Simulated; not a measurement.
{"formula": "Ca2AgTaO6", "space_group": "P2_1/m", "property": "Seebeck coefficient against doping and temperature", "of": {"carriers": "electrons"}, "method": {"name": "Boltzmann equation at a constant relaxation time, on r²SCAN's bands with spin–orbit coupling", "program": "The DFT code and BoltzTraP2 26.3.1", "known_error": "In our tests on 18 doped crystals with gaps under 1 eV in r²SCAN, it missed 76 measured coefficients by 24 μV/K in the median, and nine in ten by under 100."}, "notes": ["BoltzTraP2 interpolated the bands from 301 k-points that symmetry leaves distinct, and misses further points near the edges by about 1 meV.", "Each mass is that of one parabolic band with as many electrons and the same conductivity or Seebeck coefficient. Those are of the electrons alone, and count the undoped crystal's own among them.", "The values without an axis are for grains of all orientations side by side. In so low a symmetry the axes are the conductivity's principal ones, which are found anew at each doping and temperature.", "While one sign of carrier conducts, the coefficient depends on how the relaxation time changes with energy, and not on its length. The second set of values has scattering in proportion to the density of states, which in doped crystals missed measurements by more, nearly always falling short, and sometimes had the wrong sign.", "Doping only moves the Fermi level in the static crystal's bands, which is crude at 10²¹ per cm³. Phonon drag and polarons are left out, and whether the crystal can be so doped or so heated isn't calculated.", "The remaining notes are on the crystal's structure and ground state.", "In our tests on oxides and fluorides of Cu or Ag that is beyond divalent, the gap in r²SCAN was typically 45 to 65% narrower than HSE06's, which may itself be too wide."], "caution": "Some of these results are doubtful; see the notes after them.", "structure": {"cell": {"a": 5.888, "b": 7.519, "c": 5.969, "beta": 102.72}, "sites": [["Ag", "2a", 0, 0, 0], ["Ca", "2e", 0.035, 0.25, 0.5519], ["Ca", "2e", 0.5262, 0.25, 0.0693], ["Ta", "2d", 0.5, 0, 0.5], ["O", "2e", 0.1097, 0.25, 0.9444], ["O", "2e", 0.3954, 0.25, 0.4539], ["O", "4f", 0.2343, 0.5498, 0.6338], ["O", "4f", 0.3291, 0.5455, 0.1725]], "relaxed_in": "r²SCAN", "starting_structure": "a calculated one from the Materials Project"}, "values": {"net_doping_per_cm3": [1e+18, 1e+19, 1e+20, 1e+21], "seebeck_coefficient_microvolt_per_K": {"300 K": [-576, -379, -193, -71], "600 K": [-647, -482, -289, -125], "900 K": [-152, -408, -341, -160]}, "seebeck_coefficient_with_scattering_by_density_of_states_microvolt_per_K": {"300 K": [-514, -318, -136, -20], "600 K": [-603, -415, -223, -88], "900 K": [-413, -447, -296, -146]}, "seebeck_coefficient_by_axis_microvolt_per_K": {"best conducting": {"300 K": [-583, -386, -202, -87], "600 K": [-698, -504, -311, -147], "900 K": [-576, -540, -366, -180]}, "second": {"300 K": [-567, -370, -183, -47], "600 K": [-637, -454, -259, -80], "900 K": [533, -422, -296, -104]}, "third": {"300 K": [-566, -368, -180, -21], "600 K": [-370, -436, -242, -49], "900 K": [-297, 224, -252, -73]}}, "conductivity_over_relaxation_time_1e18_per_ohm_m_s": {"300 K": [0.017, 0.17, 1.7, 14], "600 K": [0.015, 0.15, 1.5, 13], "900 K": [0.1, 0.17, 1.3, 12]}, "conductivity_over_relaxation_time_by_axis_1e18_per_ohm_m_s": {"best conducting": {"300 K": [0.028, 0.28, 2.7, 26], "600 K": [0.027, 0.27, 2.7, 26], "900 K": [0.14, 0.32, 2.7, 27]}, "second": {"300 K": [0.018, 0.18, 1.8, 12], "600 K": [0.014, 0.14, 1.3, 9.3], "900 K": [0.1, 0.13, 1.0, 7.5]}, "third": {"300 K": [0.0053, 0.053, 0.5, 2.8], "600 K": [0.0046, 0.038, 0.36, 2.1], "900 K": [0.068, 0.069, 0.25, 1.6]}}, "undoped_seebeck_coefficient_microvolt_per_K": {"600 K": -38, "900 K": -97}, "undoped_seebeck_coefficient_with_scattering_by_density_of_states_microvolt_per_K": {"600 K": -501, "900 K": -395}, "undoped_seebeck_coefficient_by_axis_microvolt_per_K": {"best conducting": {"600 K": 750, "900 K": -575}, "second": {"600 K": -786, "900 K": 552}, "third": {"600 K": -374, "900 K": -262}}, "undoped_conductivity_over_relaxation_time_1e18_per_ohm_m_s": {"600 K": 0.0041, "900 K": 0.1}, "undoped_conductivity_over_relaxation_time_by_axis_1e18_per_ohm_m_s": {"best conducting": {"600 K": 0.0052, "900 K": 0.13}, "second": {"600 K": 0.0043, "900 K": 0.11}, "third": {"600 K": 0.0028, "900 K": 0.064}}, "undoped_carriers_of_each_sign_per_cm3": {"600 K": 1.5e+17, "900 K": 4.6e+18}, "fermi_level_above_the_conduction_band_bottom_eV": {"300 K": [-0.11, -0.05, 0.02, 0.16], "600 K": [-0.28, -0.16, -0.03, 0.14], "900 K": [-0.35, -0.28, -0.11, 0.11]}, "conductivity_mass_in_electron_masses": {"300 K": [1.6, 1.6, 1.7, 2.1], "600 K": [1.9, 1.9, 1.9, 2.2], "900 K": [2.1, 2.1, 2.1, 2.4]}, "seebeck_mass_in_electron_masses": {"300 K": [1.9, 1.9, 1.9, 2.4], "600 K": [2.1, 2.1, 2.2, 2.4], "900 K": [2.2, 2.2, 2.2, 2.2]}, "highest_power_factor_over_relaxation_time_1e10_W_per_m_K2_s": {"300 K": 6.9, "600 K": 20, "900 K": 30}, "doping_at_that_power_factor_per_cm3": {"300 K": 4e+20, "600 K": 8e+20, "900 K": 1e+21}, "seebeck_coefficient_at_that_power_factor_microvolt_per_K": {"300 K": -112, "600 K": -137, "900 K": -160}, "gap_of_these_bands_eV": 0.82}, "ground_state": {"method": "r²SCAN", "program": "dft", "energy_above_hull_meV_per_atom": 63, "magnetic_order": "none"}, "notes_on_the_results": {"notes": ["The undoped crystal's own electrons and holes change the coefficient by 10 μV/K or more up to 10¹⁸ per cm³ at 600 K and up to 10¹⁹ at 900 K, and the second set's often at heavier doping and lower temperature too. Those values hang on the gap, and on giving electrons and holes the same relaxation time. r²SCAN usually makes a gap too narrow. HSE06 gives these bands a gap of 1.67 eV.", "The bands have a gap of 0.82 eV, against a gap of 0.83 eV without spin–orbit coupling.", "Within 0.3 eV of their bottom, the conduction bands have minima at Γ (one valley).", "The undoped values hang on the gap, and the coefficient above all on the assumption that electrons and holes have the same relaxation time. At 300 K the gap is too wide for the sums to give them.", "The highest power factor is sought among the dopings of 10¹⁷ to 10²¹ per cm³ that give the coefficient the carriers' own sign, and leave the Fermi level within 0.5 eV of the gap. At 900 K it is still rising at one of those limits."]}, "run_times": {"this_property": ["r²SCAN+SOC single point with band energies, 3 runs (20 atoms, 72 k-points): from 52 s (bands at 52 k-points) to 2.2 min (bands at 215 k-points) on 16 vCPUs (Intel Xeon), summing to 4.0 min.", "BoltzTraP2, band interpolation and Boltzmann transport (20 atoms, 18 bands, 301 irreducible k-points): 6 s on 4 vCPUs (AMD EPYC).", "BoltzTraP2, band interpolation and search for valleys (20 atoms, 18 bands, 301 irreducible k-points): 3 s on 4 vCPUs (AMD EPYC).", "Together these used 64 vCPU-minutes."]}}